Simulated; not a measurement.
{"formula": "SrMnSb2", "space_group": "P4/nmm", "property": "plasma frequency and Fermi velocity", "method": {"name": "r²SCAN+rVV10", "program": "The DFT code and BoltzTraP2 26.3.1", "known_error": "In our tests on 28 metals, its plasma frequencies missed the measured ones by 13% in the median and were mostly too high, most of all in the magnets Fe and FeSn, at 1.7 and 2.6 times the measured."}, "notes": ["These are the figures of the magnetic order that is given, and can change much with that order.", "The remaining notes are on the crystal's structure and ground state.", "r²SCAN+rVV10 can give a metal moments that are too large, or that the real one lacks, and can choose the wrong order."], "caution": "Some of these results are doubtful; see the notes after them.", "values": {"plasma_frequency_eV": null, "rms_fermi_velocity_1e5_m_per_s": null, "resistivity_times_mean_free_path_1e-16_ohm_m2": null}, "structure": {"origin_choice": 2, "cell": {"a": 4.391, "c": 11.574}, "sites": [["Sr", "2c", 0.25, 0.25, 0.2735], ["Mn", "2a", 0.75, 0.25, 0], ["Sb", "2b", 0.75, 0.25, 0.5], ["Sb", "2c", 0.25, 0.25, 0.8566]], "relaxed_in": "r²SCAN+rVV10", "starting_structure": "a calculated one from the Materials Project"}, "ground_state": {"method": "r²SCAN+rVV10", "program": "dft", "energy_above_hull_meV_per_atom": 0, "magnetic_order": "antiferromagnetic"}, "notes_on_the_results": {"notes": ["The sums over the Fermi surface are at 300 K, without spin–orbit coupling. The plasma frequency is Drude's, unscreened. All electrons are taken to have one mean free path λ, which isn't calculated. Correlations that make electrons heavier are left out. The figures below failed a check, so they are only a guide, and aren't given as values.", "The plasma frequency is 4.44 eV in the ab plane and 0.25 along c, with a root mean square of 3.63. The root-mean-square velocity is 8.69 × 10⁵ m/s.", "The resistivity times λ is 31.9 × 10⁻¹⁶ Ω m² in the ab plane and 641 along c, with a harmonic mean of 46.7.", "These figures aren't settled: between the two densest k-meshes that were used, the lowest, the middle and the highest plasma frequency differ by 0.01, 0.50 and 0.50 eV, and their root mean square by 11%.", "These figures fail our check of the slopes at some points, where the interpolated ones are about 10% too shallow."]}, "run_times": {"this_property": ["r²SCAN+rVV10 single point with band energies, 26 runs (8 atoms, 384 k-points, spin-polarised): from 48 s (bands at 105 k-points) to 4.0 min (bands at 1,070 k-points) on 16 vCPUs, summing to 56 min.", "BoltzTraP2, band interpolation and Boltzmann transport, 5 runs (8 atoms): from 7 s (6 bands, 45 irreducible k-points) to 32 s (8 bands, 1,440 irreducible k-points) on 4 vCPUs (AMD EPYC), summing to 80 s.", "BoltzTraP2, band interpolation and Boltzmann transport, 2 runs (8 atoms, 8 bands): 78 s (4,048 irreducible k-points) and 9.2 min (10,695 irreducible k-points) on 32 vCPUs.", "Together these used 21 vCPU-hours."]}}